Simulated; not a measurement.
{"formula": "Na2In2GeS6", "space_group": "Cc", "property": "an insulator's gap by self-consistent GW, with excitons in the screening", "method": {"name": "QSGW with the vertex, starting from the crystal as relaxed in r²SCAN+rVV10", "program": "VASP 6.6.1; our DFT code", "as_run": ["QSGW with the vertex, by VASP on top of our DFT code's G₀W₀, on the structure that r²SCAN+rVV10 relaxed in our DFT code, without spin–orbit coupling or phonons. Starting from HSE06, the levels and orbitals are iterated in both G and the screening, first plainly and then with the attraction between electrons and holes in the screening."], "by_quantity": ["band gap, least direct gap: QSGW with the vertex"], "in_general": "Quasiparticle self-consistent GW, with a vertex that adds the attraction between electrons and holes to its screening, and so removes most of plain QSGW's excess. A like method missed measured gaps by 0.3 eV on average over 101 crystals (Großmann and colleagues, 2025). Spin–orbit coupling and phonons, which both narrow gaps, are left out. Our DFT code calculates the first step and VASP the further cycles. Our own scripts extrapolate the first step in plane waves and k-points, add the cycles' change, corrected for their coarse mesh, and interpolate onto denser bands.", "caveats": ["The vertex's step is from 3 k-points, with 90 filled bands and 37 empty ones. The numerical error is about ±0.36 eV, its largest part from the vertex's bands and cycles."]}, "notes": ["QSGW with the vertex, by VASP on top of our DFT code's G₀W₀, on the structure that r²SCAN+rVV10 relaxed in our DFT code, without spin–orbit coupling or phonons. Starting from HSE06, the levels and orbitals are iterated in both G and the screening, first plainly and then with the attraction between electrons and holes in the screening.", "The attraction between electrons and holes makes the electrons screen more strongly, and that is what narrows the gap."], "structure": {"cell": {"a": 12.164, "b": 7.771, "c": 12.294, "beta": 109.05}, "sites": [["Na", "4a", 0, 0.0754, 0], ["Na", "4a", 0.2203, 0.3023, 0.6684], ["In", "4a", 0.0396, 0.4184, 0.3131], ["In", "4a", 0.3543, 0.0649, 0.0073], ["Ge", "4a", 0.2927, 0.2241, 0.2538], ["S", "4a", 0.02, 0.2758, 0.4832], ["S", "4a", 0.2156, 0.0022, 0.8099], ["S", "4a", 0.2173, 0.2526, 0.0655], ["S", "4a", 0.251, 0.4558, 0.3399], ["S", "4a", 0.4169, 0.1965, 0.626], ["S", "4a", 0.4843, 0.2294, 0.3021]], "relaxed_in": "r²SCAN+rVV10", "starting_structure": "a measured one from the Crystallography Open Database"}, "values": {"band_gap_by_QSGW_with_the_vertex_in_eV": 4.31, "least_direct_gap_by_QSGW_with_the_vertex_in_eV": 4.31}, "notes_on_the_results": {"notes": ["Band gap by QSGW with the vertex: 4.31 eV, direct, at Γ. Other k-points, in another valley or along a flat band, lie so near an edge in energy that whether the gap is direct is too close to tell. Taken at face value, the valence band is 0.02 eV lower at a point near k = (0, 0.33, 0) than at Γ. Here k is in the reciprocal axes of the conventional cell.", "Between the two edge states HSE06 gives a gap of 3.39 eV, one step of GW from it gives 4.22, QSGW gives 4.63 and QSGW with the vertex gives 4.31.", "Spin–orbit coupling changes r²SCAN's gap by under 0.02 eV, which isn't included."], "on_the_method": {"uncertainty_of_the_calculation": {"band gap": "0.36 eV"}}}, "run_times": {"this_calculation": ["Our DFT code, G₀W₀@HSE06 quasiparticle energies with their ground state (22 atoms, 4 k-points, 1,341 bands, 100 eV screening cutoff): 27 s on 16 vCPUs (AMD EPYC).", "Our DFT code, G₀W₀@HSE06 quasiparticle energies with their ground state (22 atoms, 15 k-points, 1,341 bands, 100 eV screening cutoff): 63 s on 60 vCPUs (AMD EPYC).", "Our DFT code, G₀W₀@r²SCAN quasiparticle energies with their ground state, 2 runs (22 atoms, 2 k-points): 36 s (1,341 bands, 100 eV screening cutoff) and 1.7 min (1,452 bands, 105 eV screening cutoff) on 4 vCPUs (AMD EPYC).", "Our DFT code, G₀W₀@r²SCAN quasiparticle energies with their ground state (22 atoms, 2 k-points, 2,753 bands, 165 eV screening cutoff): 3.5 min on 16 vCPUs (AMD EPYC).", "Our DFT code, G₀W₀@r²SCAN quasiparticle energies with their ground state (22 atoms, 2 k-points, 5,339 bands, 260 eV screening cutoff): 2.4 min on 60 vCPUs (AMD EPYC).", "Our DFT code, r²SCAN+rVV10 single point with band energies (22 atoms, 24 k-points, bands at 5 k-points): 11 s on 16 vCPUs (Intel Xeon).", "Our DFT code, r²SCAN+rVV10 single point with band energies (22 atoms, 24 k-points, bands at 1 k-point): 31 s on 4 vCPUs (Intel Xeon).", "Our DFT code, r²SCAN single point (22 atoms, 24 k-points): 22 s on 4 vCPUs (AMD EPYC).", "Our DFT code, r²SCAN single point (22 atoms, 75 k-points): 23 s on 16 vCPUs (AMD EPYC).", "Our DFT code, r²SCAN single point with band energies (22 atoms, 24 k-points, bands at 54 k-points): 17 s on 16 vCPUs (AMD EPYC).", "Our DFT code, r²SCAN single point with band energies, 2 runs (22 atoms, 24 k-points): 14 s (bands at 1 k-point) and 23 s (bands at 5 k-points) on 4 vCPUs (AMD EPYC).", "Our DFT code, r²SCAN+SOC single point with band energies (22 atoms, 24 k-points, with a search for the band edges over many further k-points): 77 s on 16 vCPUs (Intel Xeon)."]}}